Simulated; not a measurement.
{"formula": "SiSe", "space_group": "Cmc2_1", "property": "electric field gradients and quadrupole couplings", "method": {"name": "r²SCAN+rVV10", "program": "dft", "known_error": "In our tests on 74 crystals, 83 quadrupole couplings of various elements lay typically 10% from the measured ones, and within 25% four times in five, though small ones can be far off."}, "notes": ["The gradients are for atoms at rest. Vzz is the tensor's principal value of largest size."], "caution": "Some of these results are doubtful; see the notes after them.", "values": {"sites": {"Si": {"Vzz_1e21_V_per_m2": -3.24, "asymmetry": 0.92}, "Se": {"Vzz_1e21_V_per_m2": -37.1, "asymmetry": 0.36, "Vzz_axis": "at 90° to its shortest bond (to Si)"}}}, "structure": {"cell": {"a": 3.506, "b": 14.032, "c": 3.967}, "sites": [["Si", "4a", 0, 0.0457, 0], ["Se", "4a", 0, 0.3493, 0.4433]], "relaxed_in": "r²SCAN+rVV10", "starting_structure": "a calculated one from the Alexandria database"}, "ground_state": {"method": "r²SCAN+rVV10", "program": "dft", "energy_above_hull_meV_per_atom": 47, "magnetic_order": "none"}, "notes_on_the_results": {"notes": ["By Löwdin's projections, Se's p orbital along the axis of Vzz holds 1.81 electrons, and the two across it 1.30 each on average. These counts move charge from anions to cations, so they compare only between sites with like neighbours, and to about 0.03 electron. In our tests such counts followed large changes of a gradient, but not always those of about 10%.", "Where the asymmetry is near 1, Vzz's sign and axis say little.", "The remaining notes are on the crystal's structure and ground state.", "At its size, the gap in r²SCAN+rVV10 is typically 20 to 40% too narrow, by our tests, and can be under half the real one."]}, "run_times": {"this_property": ["r²SCAN+rVV10 single point with electric field gradients (4 atoms, 450 k-points): 10 s on 4 vCPUs (AMD EPYC).", "r²SCAN+rVV10 single point (4 atoms, 450 k-points): 13 s on 4 vCPUs (AMD EPYC).", "Together these used 92 vCPU-seconds."]}}